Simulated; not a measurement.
{"material": "amorphous Sn₄₀Zn₃₉In₂₁ oxide", "family": "amorphous oxide semiconductors", "design": {"base": "Zn", "second": "Sn", "second_percent": 40, "third": "In", "third_percent": 21, "fourth": null, "fourth_percent": 0}, "nominal_atomic_percent": {"In": 8.38, "O": 60.08, "Sn": 15.97, "Zn": 15.57}, "method": "One cell of this glass, which learned potentials quenched from the melt and DFT then relaxed. One cell's values scatter about the glass's. Springs kept the hot anions from pairing. So fast a quench leaves more disorder than a real glass has, and the composition may really crystallise or unmix. VASP then calculated the cells in r²SCAN+rVV10 at one k-point, without spin. A cell counts as relaxed if no force is over 0.15 eV/Å. A learned potential proposes how the ions follow a strain or a field, and directions in which it slides are pinned. That can leave one cell's modulus a fifth too high. The moduli are Voigt's averages, an upper bound. Neighbours are counted within 1.32 times the cation's usual distance to its three nearest anions, and their means are over the cations. The mean bond length averages each kind of bond's median. The formation energy is from the elements' crystals and molecules, whose runs had their own cutoff and k-meshes, with no correction. The electrons' responses are plain r²SCAN's. The spectrum is of independent electrons on a finer mesh, with the empty bands raised by HSE06's shift. Tauc's line is fitted where α is 30,000 to 200,000 per cm, and no gap is given where it ends well below the cells' lowest transitions. The index is at 633 nm, from ε∞ in a finite field, with that spectrum's dispersion.", "check_against_measurements": {"summary": "Against measurements on dense films and bulk glasses of oxides and oxynitrides, this method's mean error, and its root-mean-square error in a change, were: density 1% low and 5% (45 cases); Young's modulus 18% low and 21% (29 cases); index 1% high and 3% (34 cases); dielectric constant κ 3% low and 37% (76 cases); Tauc gap 13% low and 23% (31 cases, and 1 with no value). Over amorphous materials of all sorts, they were 1% high and 2% for 50 bond lengths, and 1% high and 13% for 53 coordination numbers. No formation energy or thermal conductivity was compared.", "properties": {"density": {"bar": "met", "least_change_taken_as_resolved": "12%"}, "Young's modulus": {"bar": "missed, with an error in a change of 21% (23% among films), against a bar of 11% and 64% for predicting no change", "least_change_taken_as_resolved": "26%"}, "refractive index": {"bar": "missed, with an error in a change of 4.1% among films, against a bar of 3.5% and 19% for predicting no change", "least_change_taken_as_resolved": "7%"}, "dielectric constant κ": {"bar": "missed, with an error in a change of 37% (45% among films), against a bar of 15% and 90% for predicting no change", "least_change_taken_as_resolved": "57%"}, "mean bond length": {"bar": "missed, with an error in a change of 2.7% among films, against a bar of 2% and 22% for predicting no change", "least_change_taken_as_resolved": "4%"}, "mean coordination number": {"bar": "missed, with an error in a change of 13% (15% among films), against a bar of 10% and 69% for predicting no change", "least_change_taken_as_resolved": "17%"}}}, "atoms_in_the_cell": {"In": 10, "O": 60, "Sn": 15, "Zn": 15}, "density_g_per_cm3": 6.485, "youngs_modulus_gpa": 118.39, "mean_coordination": 5.3, "mean_bond_length_angstrom": 2.07, "formation_energy_ev_per_atom": -1.723, "bulk_modulus_gpa": 114.997, "shear_modulus_gpa": 44.561, "failures": [], "structure_from_the_learned_potential": {"cubic_cell_side_angstrom": 10.785, "positions_angstrom": {"In": [[0.243, 4.339, 7.451], [4.471, 2.528, 2.185], [1.429, 1.617, 4.604], [6.094, 1.796, 5.326], [4.928, 4.243, 9.874], [3.581, 4.257, 5.51], [10.117, 9.741, 3.81], [4.071, 7.315, 4.57], [6.054, 0.831, 8.91], [9.4, 7.35, 6.06]], "O": [[8.108, 0.055, 0.723], [5.321, 0.458, 1.988], [5.275, 8.425, 3.296], [5.799, 8.126, 6.048], [0.182, 0.158, 5.603], [8.289, 1.106, 4.492], [5.606, 10.566, 4.81], [7.176, 7.179, 8.84], [7.903, 9.799, 3.002], [3.186, 9.28, 5.131], [2.627, 0.855, 0.146], [8.505, 2.409, 1.658], [6.33, 4.608, 8.316], [1.487, 3.285, 8.9], [0.972, 9.657, 10.2], [6.643, 8.009, 0.869], [5.957, 3.421, 0.793], [8.533, 9.451, 5.707], [2.576, 9.377, 2.295], [4.52, 7.273, 8.176], [4.252, 2.32, 6.095], [8.597, 4.455, 3.532], [5.294, 5.63, 5.433], [0.313, 0.458, 2.733], [1.883, 0.746, 8.089], [3.283, 3.925, 3.425], [3.164, 1.225, 3.512], [4.953, 6.198, 10.704], [6.67, 9.672, 9.344], [7.464, 2.329, 9.425], [0.78, 5.964, 2.919], [0.27, 8.319, 5.049], [9.283, 0.045, 8.383], [9.37, 7.911, 10.34], [7.236, 3.604, 5.743], [4.401, 10.568, 8.077], [4.455, 2.263, 9.19], [10.543, 5.53, 5.692], [10.728, 2.861, 3.936], [1.048, 6.105, 8.325], [3.641, 4.507, 7.743], [9.993, 8.425, 2.14], [2.007, 8.7, 8.009], [2.71, 6.23, 5.648], [7.845, 6.0, 6.464], [10.703, 1.542, 10.719], [9.54, 2.564, 6.787], [1.745, 3.115, 6.185], [3.473, 6.601, 2.418], [0.831, 3.68, 1.403], [8.766, 5.485, 0.799], [3.294, 3.751, 0.631], [9.247, 4.608, 8.584], [9.933, 8.168, 7.859], [6.283, 2.508, 3.339], [6.256, 5.363, 2.816], [7.124, 1.223, 7.055], [8.015, 7.26, 4.209], [1.256, 6.889, 0.287], [3.848, 8.892, 10.496]], "Sn": [[8.377, 8.895, 1.087], [1.664, 2.608, 10.714], [6.068, 6.373, 7.309], [7.863, 3.403, 7.748], [2.321, 4.987, 2.01], [6.907, 8.927, 4.545], [7.18, 5.417, 4.614], [7.286, 0.909, 2.463], [7.537, 4.216, 1.73], [5.564, 7.999, 9.879], [9.037, 0.532, 6.458], [4.066, 10.213, 3.318], [2.839, 10.16, 9.292], [0.532, 7.792, 9.301], [3.027, 2.481, 7.757]], "Zn": [[8.517, 6.029, 9.716], [1.416, 9.4, 6.281], [10.488, 4.734, 3.899], [2.853, 6.344, 7.813], [0.198, 0.432, 9.079], [8.401, 8.996, 8.741], [1.14, 6.69, 4.725], [10.38, 6.628, 1.38], [5.415, 6.742, 1.787], [4.584, 9.62, 6.495], [8.806, 1.574, 10.476], [2.73, 7.924, 1.056], [1.365, 10.51, 1.274], [8.951, 2.888, 4.807], [10.412, 2.19, 2.103]]}}, "structure_relaxed_by_dft": {"cubic_cell_side_angstrom": 10.763, "positions_angstrom": {"In": [[0.244, 4.322, 7.424], [4.448, 2.522, 2.168], [1.427, 1.61, 4.597], [6.068, 1.794, 5.314], [4.906, 4.24, 9.851], [3.552, 4.253, 5.475], [10.086, 9.732, 3.811], [4.061, 7.297, 4.551], [6.054, 0.827, 8.899], [9.385, 7.329, 6.063]], "O": [[8.112, 0.054, 0.721], [5.313, 0.447, 1.969], [5.275, 8.407, 3.275], [5.778, 8.109, 6.038], [0.181, 0.161, 5.614], [8.282, 1.089, 4.474], [5.59, 10.545, 4.794], [7.17, 7.175, 8.81], [7.883, 9.768, 2.997], [3.172, 9.262, 5.115], [2.633, 0.854, 0.155], [8.482, 2.402, 1.649], [6.315, 4.608, 8.307], [1.479, 3.274, 8.878], [0.981, 9.62, 10.191], [6.652, 7.983, 0.866], [5.934, 3.403, 0.786], [8.499, 9.426, 5.725], [2.56, 9.362, 2.297], [4.51, 7.268, 8.17], [4.222, 2.309, 6.065], [8.58, 4.439, 3.522], [5.276, 5.617, 5.418], [0.308, 0.46, 2.737], [1.889, 0.735, 8.07], [3.249, 3.925, 3.394], [3.158, 1.226, 3.495], [4.95, 6.189, 10.691], [6.668, 9.659, 9.352], [7.452, 2.339, 9.401], [0.773, 5.961, 2.908], [0.257, 8.311, 5.044], [9.249, 0.057, 8.386], [9.378, 7.865, 10.326], [7.211, 3.59, 5.732], [4.406, 10.544, 8.069], [4.454, 2.257, 9.164], [10.519, 5.521, 5.681], [10.711, 2.857, 3.938], [1.043, 6.082, 8.311], [3.64, 4.502, 7.719], [9.997, 8.419, 2.136], [2.026, 8.671, 8.005], [2.698, 6.226, 5.643], [7.83, 5.98, 6.455], [10.691, 1.52, 10.695], [9.52, 2.555, 6.776], [1.73, 3.117, 6.168], [3.465, 6.599, 2.43], [0.82, 3.675, 1.395], [8.737, 5.466, 0.797], [3.28, 3.761, 0.604], [9.235, 4.604, 8.565], [9.939, 8.181, 7.842], [6.261, 2.503, 3.328], [6.231, 5.344, 2.815], [7.097, 1.198, 7.036], [7.998, 7.242, 4.2], [1.288, 6.83, 0.296], [3.858, 8.884, 10.492]], "Sn": [[8.378, 8.876, 1.084], [1.659, 2.601, 10.693], [6.046, 6.361, 7.289], [7.847, 3.411, 7.73], [2.306, 5.005, 1.967], [6.891, 8.905, 4.542], [7.167, 5.401, 4.603], [7.273, 0.902, 2.457], [7.51, 4.201, 1.728], [5.563, 7.985, 9.866], [9.013, 0.528, 6.455], [4.054, 10.192, 3.304], [2.849, 10.14, 9.285], [0.541, 7.763, 9.29], [3.023, 2.478, 7.738]], "Zn": [[8.493, 6.011, 9.695], [1.408, 9.379, 6.285], [10.474, 4.726, 3.889], [2.845, 6.347, 7.789], [0.201, 0.419, 9.048], [8.384, 8.976, 8.714], [1.14, 6.696, 4.699], [10.351, 6.611, 1.37], [5.409, 6.743, 1.795], [4.565, 9.612, 6.478], [8.796, 1.576, 10.445], [2.734, 7.914, 1.059], [1.334, 10.481, 1.269], [8.934, 2.878, 4.793], [10.382, 2.19, 2.105]]}}, "run_times": ["melt and quench on the learned potential PET-MAD-S 1.6 (with VASP's single points, to correct its pressure), 6 runs (98 to 100 atoms): 2,334 to 4,486 s each on 16 vCPUs (AMD EPYC, Intel Xeon).", "r²SCAN+rVV10 relaxation in VASP, 6 runs (98 to 100 atoms): 748 to 2,604 s each on 16 vCPUs (AMD EPYC, Intel Xeon).", "r²SCAN response to a field in VASP, 4 runs (98 to 100 atoms): 2,269 to 3,760 s each on 16 vCPUs (AMD EPYC).", "r²SCAN+rVV10 force constants in VASP, 4 runs (98 to 100 atoms): 1,402 to 3,085 s each on 16 vCPUs (AMD EPYC).", "r²SCAN+rVV10 elastic constants in VASP, 6 runs (98 to 100 atoms): 2,320 to 3,619 s each on 16 vCPUs (AMD EPYC, Intel Xeon).", "HSE06 levels in VASP, 4 runs (98 to 100 atoms): 231 to 349 s each on 16 vCPUs (AMD EPYC, Intel Xeon).", "r²SCAN optical spectrum in VASP, 4 runs (98 to 100 atoms): 1,634 to 2,573 s each on 16 vCPUs (AMD EPYC, Intel Xeon)."]}